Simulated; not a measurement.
{"formula": "Mg3O(CO3)2", "space_group": "I-42m", "property": "orbital make-up of the electronic states", "method": {"name": "r²SCAN, with Löwdin's projections of the states", "program": "our DFT code", "known_error": "In our tests on 61 crystals, our DFT code and VASP agreed within 0.05 eV on a centre and 1 point on a share nine times in ten, but another choice of orbitals often changes a share by 10 to 60% of itself, and typically moves a centre by 0.1 eV, or by 0.3 for an early metal's d and 0.7 for a metal's p."}, "notes": ["Our DFT code projects the states on free atoms' orbitals, made orthogonal by Löwdin's method, and our own script averages over energy, so counts and shares are approximate.", "A shell's centre is the mean energy of the middle 80% of its filled states, over all its element's atoms, and its marks are the means around their 10% and 90% points. Its count includes its share of the bonds, so a formally empty shell has one too.", "What a shell has below the lowest energy that is counted, as in the 2s bands of N, O and F, is left out, so its count can be short.", "Energies are from the valence-band top, and states are counted down to −12 eV. A shell may have gaps between its marks, so its centre is a mean and needn't be a level. Weight in a distant band can pull a mark far out, and the centre too.", "The shares of the highest filled and the lowest empty state are means over any states that are degenerate with them. Those within 0.3 eV can differ, since a flatter band nearby can outweigh that state.", "The remaining notes are on the crystal's structure and ground state.", "The gap in r²SCAN is typically 20 to 30% too narrow, by our tests."], "caution": "Some of these results are doubtful; see the notes after them.", "values": {"filled_shells": {"C 2p": {"electrons_per_atom": 1.4, "centre_eV": -6.74, "lower_mark_eV": -7.6, "upper_mark_eV": -6.0}, "O 2p": {"electrons_per_atom": 5.0, "centre_eV": -3.59, "lower_mark_eV": -8.0, "upper_mark_eV": -1.0}}, "shares_within_0.3_eV_of_the_valence_band_top_percent": {"O 2p": 96, "the rest": 3}, "shares_within_0.3_eV_of_the_conduction_band_bottom_percent": {"O 2p": 3, "C 2p": 2, "the rest": 95}, "shares_of_the_highest_filled_state_percent": {"O 2p": 97, "the rest": 2}, "shares_of_the_lowest_empty_state_percent": {"C 2p": 1, "the rest": 99}}, "structure": {"cell": {"a": 8.836, "c": 8.086}, "sites": [["Mg", "4d", 0, 0.5, 0.25], ["Mg", "8f", 0.2829, 0, 0], ["C", "8i", 0.244, 0.244, 0.2763], ["O", "4c", 0, 0.5, 0], ["O", "8i", 0.1818, 0.1818, 0.8903], ["O", "16j", 0.1193, 0.2967, 0.2224]], "relaxed_in": "r²SCAN", "starting_structure": "a calculated one from the Alexandria database"}, "ground_state": {"method": "r²SCAN", "program": "our DFT code", "energy_above_hull_meV_per_atom": 103, "magnetic_order": "none"}, "notes_on_the_results": {"notes": ["The rest of the states lies in shells that aren't named, such as most elements' outer s, or in no orbital, as between the atoms. At the conduction-band bottom it is so large that the named shells are a poor description. Most metals' empty p shells aren't projected on, so their neighbours' counts and shares take in part of that weight."]}, "run_times": {"this_property": ["Our DFT code, r²SCAN single point with density of states (24 atoms, 5×5×5 k-mesh, 10×10×10 k-mesh for the density of states): 34 s on 16 vCPUs (AMD EPYC)."]}}